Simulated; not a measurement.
{"formula": "SrCu5Ga7", "space_group": "Imm2", "property": "orbital make-up of the electronic states", "method": {"name": "r²SCAN, with Löwdin's projections of the states", "program": "our DFT code", "known_error": "In our tests on 61 crystals, our DFT code and VASP agreed within 0.05 eV on a centre and 1 point on a share nine times in ten, but another choice of orbitals often changes a share by 10 to 60% of itself, and typically moves a centre by 0.1 eV, or by 0.3 for an early metal's d and 0.7 for a metal's p."}, "notes": ["Our DFT code projects the states on free atoms' orbitals, made orthogonal by Löwdin's method, and our own script averages over energy, so counts and shares are approximate.", "A shell's centre is the mean energy of the middle 80% of its filled states, over all its element's atoms, and its marks are the means around their 10% and 90% points. Its count includes its share of the bonds, so a formally empty shell has one too.", "Energies are from the Fermi level, and states are counted down to −12 eV, or −17 for Ga 4s and Ga 4p. A shell may have gaps between its marks, so its centre is a mean and needn't be a level. Weight in a distant band can pull a mark far out, and the centre too.", "Densities of states are of both spins, and are converged to about 5%, except beside narrow peaks and in dips. Those at the Fermi level are averaged over about 0.1 eV, so beside a steep edge they take in its tail.", "The rest of the states lies in shells that aren't named, such as most elements' outer s, or in no orbital, as between the atoms. Most metals' empty p shells aren't projected on, so their neighbours' counts and shares take in part of that weight.", "The empty d shell of Sr is projected on for the shares, and not for the counts.", "The d shell of Sr is wide enough to take in part of the neighbours' states, so its weight at the Fermi level can be too high."], "structure": {"cell": {"a": 5.175, "b": 8.82, "c": 8.698}, "sites": [["Sr", "2a", 0, 0, 0], ["Cu", "2b", 0, 0.5, 0.2699], ["Cu", "8e", 0.2476, 0.2505, 0.7491], ["Ga", "2a", 0, 0, 0.3534], ["Ga", "2a", 0, 0, 0.652], ["Ga", "2b", 0, 0.5, 0.735], ["Ga", "4d", 0, 0.2863, 0.4926], ["Ga", "4d", 0, 0.3497, 0.0113]], "relaxed_in": "r²SCAN", "starting_structure": "a calculated one from the Alexandria database"}, "values": {"filled_shells": {"Cu 3d": {"electrons_per_atom": 9.7, "centre_eV": -3.59, "lower_mark_eV": -4.7, "upper_mark_eV": -2.5}, "Ga 4s": {"electrons_per_atom": 1.2, "centre_eV": -6.49, "lower_mark_eV": -10.4, "upper_mark_eV": -1.6}, "Ga 4p": {"electrons_per_atom": 2.4, "centre_eV": -3.96, "lower_mark_eV": -8.8, "upper_mark_eV": -0.8}}, "states_at_the_fermi_level_per_eV_per_atom": 0.27, "mean_states_per_eV_per_atom_in_ranges_from_the_fermi_level": {"−1.5 to 0 eV": 0.32, "−0.3 to 0 eV": 0.26, "0 to 0.3 eV": 0.24, "0 to 1.5 eV": 0.26}, "shares_at_the_fermi_level_percent": {"Ga 4p": 49, "Ga 4s": 18, "Cu 3d": 13, "Sr 4d": 10, "the rest": 10}, "states_at_the_fermi_level_per_eV_per_atom_of_its_element": {"Sr 4d": 0.35, "Cu 3d": 0.091, "Ga 4s": 0.088, "Ga 4p": 0.25}}, "ground_state": {"method": "r²SCAN", "program": "our DFT code", "energy_above_hull_meV_per_atom": 60, "magnetic_order": "none"}, "notes_on_the_results": {"notes": ["Within 1.5 eV of the Fermi level the density of states, per eV and atom and averaged over about 0.1 eV, is highest (0.50) at −1.45 eV. Within 1.5 eV of the Fermi level it is lowest (0.23) at +0.30 eV."]}, "run_times": {"this_property": ["Our DFT code, r²SCAN single point with density of states, 2 runs (13 atoms, 8×8×8 k-mesh, 15×15×15 k-mesh for the density of states): 1.9 to 2.7 min each on 16 vCPUs (AMD EPYC).", "Of these, the runs added for the analysis of the shells (methods run: r²SCAN) used 44 vCPU-minutes.", "Of these, the runs added for the analysis of the Fermi level (methods run: r²SCAN) used 30 vCPU-minutes.", "A calculation may also rest on runs that weren't added for it."]}}